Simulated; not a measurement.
{"formula": "Cs3BaCa2H9", "space_group": "P-3m1", "property": "Bader charges", "method": {"name": "r²SCAN, with Bader's analysis of the density", "program": "our DFT code", "known_error": "In our tests on over 100 crystals, our DFT code's and VASP's mean charges of an element differed by 0.01 e in the median, and by about 0.3 e at most, in perchlorates, where our DFT code's match a calculation with all the electrons."}, "notes": ["A Bader charge is not an oxidation state: in a salt it's usually smaller, and in an alloy it also counts how the atoms share the space.", "Our own script averages the atoms' charges, and gives any maximum of the density on a bond between two like atoms of a non-metal or metalloid to those atoms.", "The remaining notes are on the crystal's structure and ground state.", "The gap in r²SCAN is typically 20 to 30% too narrow, by our tests."], "structure": {"cell": {"a": 6.739, "c": 8.31}, "sites": [["Cs", "1a", 0, 0, 0], ["Cs", "2d", "1/3", "2/3", 0.3266], ["Ba", "1b", 0, 0, 0.5], ["Ca", "2d", "1/3", "2/3", 0.8454], ["H", "3e", 0.5, 0, 0], ["H", "6i", 0.1776, 0.8224, 0.6848]], "relaxed_in": "r²SCAN", "starting_structure": "a calculated one from the Alexandria database"}, "values": {"mean_charges_e": {"Cs": 0.77, "Ba": 1.47, "Ca": 1.52, "H": -0.76}, "mean_basin_volumes_Å3": {"Cs": 39.1, "Ba": 28.4, "Ca": 14.7, "H": 16.8}}, "ground_state": {"method": "r²SCAN", "program": "our DFT code", "energy_above_hull_meV_per_atom": 33, "magnetic_order": "none"}, "run_times": {"this_property": ["Our DFT code, r²SCAN single point with Bader charges (15 atoms, 144 k-points): 22 s on 4 vCPUs (Intel Xeon)."]}}